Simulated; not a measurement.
{"formula": "La4SbSeS2", "space_group": "P2/m", "property": "relaxed structure and formation energy", "method": {"name": "r²SCAN+rVV10", "program": "dft"}, "notes": ["A learned potential took the relaxation's first steps, and DFT finished it. No distortion of lower symmetry was looked for, except any that an order of spins or orbitals brings, so the crystal may be unstable against one.", "The values with spin–orbit coupling rest on a further run, with no atom moved. All the others leave it out.", "The hull is built from a list of measured and predicted phases of these elements, in the same method. Most of those were relaxed by a learned potential and then loosely by DFT, which in a few left the potential's cell as it was.", "The states at the Fermi level are averaged over about 0.1 eV.", "A label such as La1 counts that element's sites, in the structure's order.", "The formation energy is relative to double hcp La, rhombohedral Sb, trigonal Se and orthorhombic S₈.", "Our list of phases has no other structure of this formula, so none was compared."], "values": {"formation_energy_eV_per_atom": -2.158, "energy_above_hull_meV_per_atom": 28, "cohesive_energy_eV_per_atom": 5.73, "band_gap_eV": 0.0, "states_at_fermi_level_per_eV_per_atom": 0.44, "unenhanced_sommerfeld_coefficient_mJ_per_K2_per_mol_of_atoms": 1.04, "density_g_per_cm3": 6.02, "volume_Å3_per_atom": 28.27, "magnetic_order": "none", "formation_energy_with_spin_orbit_eV_per_atom": -2.159, "band_gap_with_spin_orbit_eV": 0.0, "states_at_fermi_level_with_spin_orbit_per_eV_per_atom": 0.44, "dimensions_of_bonding": 3, "is_polar": false, "nearest_neighbours_Å": {"La–S": 2.94, "La–Se": 3.11, "La–Sb": 3.16}, "neighbours": {"La1": "3 S (1 at 2.94 and 2 at 2.99 Å), 2 Se at 3.11 Å and 1 Sb at 3.16 Å", "La2": "3 S (2 at 2.94 and 1 at 2.99 Å), 1 Se at 3.11 Å, 2 Sb at 3.16 Å and 3 La (1 at 4.00 and 2 at 4.08 Å)", "Sb": "6 La at 3.16 Å [octahedron, angles 86 to 94°]", "Se": "6 La at 3.11 Å", "S1": "6 La at 2.99 Å", "S2": "6 La at 2.94 Å"}, "lowest_mixture_of_other_formulas": [{"formula": "LaS", "space_group": "Fm-3m", "share_of_atoms": 0.5, "formation_energy_eV_per_atom": -2.466, "structure_is_from": "the Materials Project"}, {"formula": "La3Sb2Se", "space_group": "Fddd", "share_of_atoms": 0.375, "formation_energy_eV_per_atom": -1.783, "structure_is_from": "Alexandria"}, {"formula": "LaSe", "space_group": "Fm-3m", "share_of_atoms": 0.125, "formation_energy_eV_per_atom": -2.274, "structure_is_from": "the Materials Project"}], "energy_above_that_mixture_meV_per_atom": 28}, "structure": {"cell": {"a": 7.436, "b": 4.3, "c": 7.498, "beta": 109.41}, "sites": [["La", "2m", 0.2492, 0, 0.7312], ["La", "2n", 0.2635, 0.5, 0.2729], ["Sb", "1a", 0, 0, 0], ["Se", "1e", 0.5, 0.5, 0], ["S", "1f", 0, 0.5, 0.5], ["S", "1g", 0.5, 0, 0.5]], "relaxed_in": "r²SCAN+rVV10", "before_relaxation": {"source": "a calculated one from the Alexandria database", "space_group": "P2/m", "cell": {"a": 7.458, "b": 4.311, "c": 7.517, "beta": 109.32}, "sites": [["La", "2m", 0.2488, 0, 0.7307], ["La", "2n", 0.264, 0.5, 0.2737], ["Sb", "1a", 0, 0, 0], ["Se", "1e", 0.5, 0.5, 0], ["S", "1f", 0, 0.5, 0.5], ["S", "1g", 0.5, 0, 0.5]]}}, "notes_on_the_results": {"notes": ["Through its 2 Se and 3 S, La1 shares edges with 8 La, and corners with 9 La (La–S/Se–La 94 to 180°). Through its 1 Se and 3 S, La2 shares edges with 5 La, and corners with 10 La (La–S/Se–La 94 to 180°). That count leaves out Sb.", "No lower state came from starting with parallel spins."], "on_the_method": {"known_error": "On compounds with a large volume per atom in our tests, it missed measured formation enthalpies by 0.06 eV per atom and volumes by 1.7% on average. Its competing phases and elements may have used any of our builds. Put on one zero, their energies agreed within 0.13 meV per atom in nine of ten, but about one magnetic run in fifty ended in another state."}}, "run_times": {"relaxation_and_ground_state": ["The learned potential PET-MAD, first guess at the structure, which DFT may not use (8 atoms): 11 s on 4 vCPUs (AMD EPYC).", "r²SCAN+rVV10 single point, 2 runs (8 atoms): 9 s (128 k-points, light settings) and 14 s (48 k-points, spin-polarised) on 4 vCPUs (AMD EPYC).", "r²SCAN+rVV10 single point, 3 runs (8 atoms): from 8 s (128 k-points, spin-polarised, light settings) to 10 s (384 k-points) on 16 vCPUs (AMD EPYC), summing to 26 s.", "r²SCAN+rVV10 relaxation (8 atoms, 168 k-points, 4 steps): 10 s on 16 vCPUs (AMD EPYC).", "r²SCAN+rVV10 single point with band energies (8 atoms, 224 k-points, bands at 311 k-points): 12 s on 16 vCPUs (AMD EPYC).", "r²SCAN+rVV10 single point with density of states (8 atoms, 80 k-points, 640-point k-mesh for the density of states): 11 s on 16 vCPUs (AMD EPYC).", "r²SCAN+rVV10+SOC single point with density of states (8 atoms, 80 k-points, 640-point k-mesh for the density of states): 33 s on 16 vCPUs (AMD EPYC).", "Together these used 27 vCPU-minutes."]}}